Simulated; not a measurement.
{"formula": "Fe5Ni3", "space_group": "Fmmm", "property": "relaxed structure and formation energy", "method": {"name": "r²SCAN", "program": "dft", "known_error": "On magnetic metals in our tests, it missed measured formation enthalpies by 0.08 eV per atom and volumes by 2% on average. Its competing phases and elements may have used any of our builds. Put on one zero, their energies agreed within 0.13 meV per atom in nine of ten, but about one magnetic run in fifty ended in another state."}, "notes": ["A learned potential took the relaxation's first steps, and DFT finished it. No distortion of lower symmetry was looked for, except any that an order of spins or orbitals brings, so the crystal may be unstable against one.", "The hull is built from a list of measured and predicted phases of these elements, in the same method. Most of those were relaxed by a learned potential and then loosely by DFT, which in a few left the potential's cell as it was.", "In our tests the cohesive energies of 22 transition metals missed by 0.4 eV per atom on average, and a compound carries its elements' errors in proportion.", "The states at the Fermi level are averaged over about 0.1 eV.", "A label such as Fe1 counts that element's sites, in the structure's order.", "The formation energy is relative to ferromagnetic bcc Fe and ferromagnetic fcc Ni.", "r²SCAN puts the magnetic metals Cr, Fe and Co too low in energy beside many of their compounds, so one that has been made can seem unstable, most of all where that element is among its competing phases. In our tests, the formation energies of CoSb, Co₂P, Zr₂Co, HfCo₂, FeGe, FeSi and Cr₃Si lay about 0.1 to 0.2 eV per atom above measured ones, but those of Pt's alloys with Cr or Fe (CrPt₃, FePt, FePt₃ and Fe₃Pt) lay about as far below.", "r²SCAN can give a metal moments that are too large, or that the real one lacks, and can choose the wrong order."], "caution": "Some of these results are doubtful; see the notes after them.", "values": {"formation_energy_eV_per_atom": -0.032, "energy_above_hull_meV_per_atom": 54, "cohesive_energy_eV_per_atom": 4.69, "band_gap_eV": 0.0, "states_at_fermi_level_per_eV_per_atom": 0.64, "unenhanced_sommerfeld_coefficient_mJ_per_K2_per_mol_of_atoms": 1.5, "density_g_per_cm3": 8.29, "volume_Å3_per_atom": 11.4, "magnetic_order": "ferromagnetic", "kind_of_order_is_decided_in_this_method": true, "net_moment_μB_per_formula_unit": 16.08, "dimensions_of_bonding": 3, "is_polar": false, "nearest_neighbours_Å": {"Fe–Fe": 2.49, "Fe–Ni": 2.49, "Ni–Ni": 2.49}, "neighbours": {"Fe1": "4 Ni (2 at 2.49 and 2 at 2.55 Å) and 8 Fe at 2.54 Å [cuboctahedron]", "Fe2": "6 Fe (2 at 2.49, 1 at 2.50 and 3 at 2.54 Å) and 6 Ni (2 at 2.52, 2 at 2.54 and 2 at 2.55 Å) [cuboctahedron]", "Ni1": "10 Fe (2 at 2.49 and 8 at 2.54 Å) and 2 Ni at 2.49 Å [cuboctahedron]", "Ni2": "3 Ni at 2.49 Å and 9 Fe (4 at 2.52 and 5 at 2.55 Å) [cuboctahedron]"}, "lowest_mixture_of_other_formulas": [{"formula": "FeNi", "space_group": "P4/mmm", "share_of_atoms": 0.679, "formation_energy_eV_per_atom": -0.105, "structure_is_from": "the Materials Project"}, {"formula": "Fe8Ni", "space_group": "I4/mmm", "share_of_atoms": 0.321, "formation_energy_eV_per_atom": -0.044, "structure_is_from": "Alexandria"}], "energy_above_that_mixture_meV_per_atom": 54}, "measured": ["Measured on Fe0.625Ni0.375 (alloy): saturation moment per atom 1.914 μB (2 K, mean moment, mainly fcc)."], "structure": {"cell": {"a": 4.97, "b": 7.279, "c": 10.084}, "sites": [["Fe", "4a", 0, 0, 0], ["Fe", "16j", 0.25, 0.25, 0.1262], ["Ni", "4b", 0, 0, 0.5], ["Ni", "8i", 0, 0, 0.2527]], "relaxed_in": "r²SCAN", "before_relaxation": {"source": "a calculated one from the Alexandria database", "space_group": "Fmmm", "cell": {"a": 5.046, "b": 7.197, "c": 10.093}, "sites": [["Fe", "4a", 0, 0, 0], ["Fe", "16j", 0.25, 0.25, 0.1253], ["Ni", "4b", 0, 0, 0.5], ["Ni", "8i", 0, 0, 0.2517]]}}, "notes_on_the_results": {"notes": ["In a separate calculation of its elastic constants at 0 K, a strain lowered the structure's energy, so it came out mechanically unstable. These values are for it undistorted.", "Another structure of this formula, one from Alexandria in space group Cmmm, lies 8 meV per atom below the crystal. That structure has a formation energy of −0.040 eV per atom and 11.4 Å³ per atom, and is listed with 8 atoms in its primitive cell. On its own mesh of k-points, that structure's gap is zero in r²SCAN."]}, "run_times": {"relaxation_and_ground_state": ["The learned potential PET-OMat, first guess at the structure, which DFT may not use (8 atoms): 9 s on 4 vCPUs (AMD EPYC).", "r²SCAN single point, 6 runs (8 atoms): from 9 s (128 k-points, spin-polarised) to 28 s (480 k-points, spin-polarised, light settings) on 4 vCPUs (AMD EPYC), summing to 1.9 min.", "r²SCAN single point, 13 runs (spin-polarised): from 11 s (8 atoms, 480 k-points, light settings) to 29 s (8 atoms, 1,024 k-points) on 16 vCPUs (AMD EPYC), summing to 3.4 min.", "r²SCAN relaxation, 3 runs (spin-polarised): from 16 s (8 atoms, 432 k-points, 6 steps) to 62 s (16 atoms, 200 k-points, 8 steps) on 16 vCPUs (AMD EPYC), summing to 96 s.", "r²SCAN single point (8 atoms, 480 k-points, spin-polarised, light settings): 57 s on 4 vCPUs (AMD EPYC).", "r²SCAN single point with band energies (8 atoms, 1,024 k-points, bands at 408 k-points, spin-polarised): 25 s on 16 vCPUs (AMD EPYC).", "Together these used 98 vCPU-minutes."]}}